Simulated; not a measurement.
{"formula": "Ca2NiAsO6", "space_group": "P2_1/m", "property": "magnetic ordering temperature, exchange couplings and magnons", "method": {"name": "r²SCAN+U (U = 2.4 eV on Ni) fit to collinear orders' energies, with a classical Monte Carlo", "program": "The DFT code and UppASD 6.0.2", "known_error": "On oxides and fluorides with a U it was mostly too low, and came within a quarter of the measured ordering temperature for 7 of 9 in our first test but only 1 of 11 in a second, where it gave 0.1 to 2 times the measured one, and it was far too high for a ferromagnetic iodide."}, "notes": ["The couplings are from the energies of collinear orders, with the relaxed crystal held. 17 runs were made, in cells of up to 40 atoms. The k-meshes have 48 to 96 points.", "The magnons are from linear spin-wave theory without anisotropy.", "The Curie–Weiss temperature is much rougher than an ordering temperature, and can have the wrong sign where couplings compete.", "A coupling's neighbours are the number of such pairs that an atom of its first site has, on average.", "With the same couplings, quantum spins S would have mean-field and Curie–Weiss temperatures (S + 1)/S times as large as these classical ones.", "With a U the couplings and magnons may still be too strong. Classical spins order too low, which can hide that in the temperature.", "The remaining notes are on the crystal's structure and ground state.", "In our tests on oxides, the gap in r²SCAN with a U missed measured ones by 0.5 eV on average, and was about as often too wide as too narrow.", "r²SCAN+U can choose the wrong magnetic order, or give one to a crystal that really has none."], "structure": {"cell": {"a": 5.29, "b": 7.393, "c": 5.397, "beta": 87.91}, "sites": [["Ca", "2e", 0.0108, 0.25, 0.5564], ["Ca", "2e", 0.4919, 0.25, 0.0428], ["Ni", "2a", 0, 0, 0], ["As", "2d", 0.5, 0, 0.5], ["O", "2e", 0.5824, 0.25, 0.4826], ["O", "2e", 0.9258, 0.25, 0.9848], ["O", "4f", 0.2303, 0.0366, 0.3122], ["O", "4f", 0.3052, 0.0393, 0.7842]], "relaxed_in": "r²SCAN+U (U = 2.4 eV on Ni)", "starting_structure": "a calculated one from the Open Quantum Materials Database"}, "values": {"neel_temperature_K": 122, "mean_field_temperature_K": 251, "curie_weiss_temperature_K": 188, "model_keeps_the_order": true, "magnon_bandwidth_meV": 238, "fastest_magnon_speed_km_per_s": 25, "slowest_magnon_speed_km_per_s": 9.4, "mean_spins_with_what_they_induce_μB": {"Ni": 1.0}, "chief_couplings": [{"pair": "Ni–Ni", "distance_Å": 3.7, "neighbours": 2, "spins": "parallel", "J_meV": 26.9}, {"pair": "Ni–Ni", "distance_Å": 5.29, "neighbours": 2, "spins": "opposed", "J_meV": -1.9}, {"pair": "Ni–Ni", "distance_Å": 5.4, "neighbours": 2, "spins": "opposed", "J_meV": -1.9}, {"pair": "Ni–Ni", "distance_Å": 6.54, "neighbours": 4, "spins": "opposed", "J_meV": -0.12}, {"pair": "Ni–Ni", "distance_Å": 7.39, "neighbours": 2, "spins": "parallel", "J_meV": 0.6}, {"pair": "Ni–Ni", "distance_Å": 7.42, "neighbours": 2, "spins": "parallel", "J_meV": 0.8}]}, "ground_state": {"method": "r²SCAN+U", "program": "dft", "energy_above_hull_meV_per_atom": 134, "magnetic_order": "antiferromagnetic"}, "notes_on_the_results": {"notes": ["They are fitted to E = −Σ J e·e over pairs of unit vectors, so a positive J favours parallel spins. There are 7 couplings, out to 7.4 Å, which take in those of longer bonds. Of the couplings, 1 is too small to tell from none, and taken as none. The fit misses the energies by 0.26 meV per spin, where those energies span 62 meV per spin.", "All of one atom's couplings add up to: Ni +64.8 meV. In such a sum each counts as positive where it favours this order. In the model, parallel spins lie 8.1 meV per spin above this order, with the structure held.", "In the model this order is stable against every small turn, so no spiral, canting or other order lies lower."]}, "run_times": {"this_property": ["r²SCAN+U single point, 17 runs (spin-polarised): from 13 s (20 atoms, 96 k-points) to 41 s (40 atoms, 48 k-points) on 16 vCPUs (AMD EPYC), summing to 7.7 min.", "UppASD, classical Heisenberg Monte Carlo temperature scan with the model's ground state and spin waves (4 spins and 28 couplings per cell, supercells of some thousands of spins): 12 s on 16 vCPUs (Intel Xeon).", "Together these used 2.1 vCPU-hours."]}}